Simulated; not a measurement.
{"formula": "Ca3Mg4Rh4", "space_group": "Immm", "property": "electric field gradients and quadrupole couplings", "method": {"name": "r²SCAN", "program": "dft", "known_error": "In our tests on 74 crystals, 83 quadrupole couplings of various elements lay typically 10% from the measured ones, and within 25% four times in five, though small ones can be far off."}, "notes": ["The gradients are for atoms at rest. Vzz is the tensor's principal value of largest size. A coupling is the size of eQVzz/h, for the isotope's tabulated quadrupole moment Q (Stone, IAEA, INDC(NDS)-0833, 2021). A site's number counts its element's sites in the structure's order."], "caution": "Some of these results are doubtful; see the notes after them.", "structure": {"cell": {"a": 4.359, "b": 7.198, "c": 14.32}, "sites": [["Ca", "2a", 0, 0, 0], ["Ca", "4j", 0.5, 0, 0.3834], ["Mg", "8l", 0, 0.3008, 0.3265], ["Rh", "4h", 0, 0.1761, 0.5], ["Rh", "4i", 0, 0, 0.2171]], "relaxed_in": "r²SCAN", "starting_structure": "a calculated one from the Alexandria database"}, "values": {"sites": {"Ca1": {"Vzz_1e21_V_per_m2": -0.45, "asymmetry": 0.1, "isotope": "43Ca", "quadrupole_coupling_size_MHz": 0.441, "highest_NQR_line_MHz": 0.094}, "Ca2": {"Vzz_1e21_V_per_m2": 1.95, "asymmetry": 0.94, "isotope": "43Ca", "quadrupole_coupling_size_MHz": 1.92, "highest_NQR_line_MHz": 0.372}, "Mg": {"Vzz_1e21_V_per_m2": -0.32, "asymmetry": 0.73, "Vzz_axis": "towards a neighbouring Rh", "isotope": "25Mg", "quadrupole_coupling_size_MHz": 1.56, "highest_NQR_line_MHz": 0.43}, "Rh1": {"Vzz_1e21_V_per_m2": 4.22, "asymmetry": 0.28}, "Rh2": {"Vzz_1e21_V_per_m2": -1.41, "asymmetry": 0.14}}}, "ground_state": {"method": "r²SCAN", "program": "dft", "energy_above_hull_meV_per_atom": 92, "magnetic_order": "none"}, "notes_on_the_results": {"notes": ["At Mg, a coarser mesh of k-points changes the gradient by 5%.", "At Ca1, Ca2, Rh1 and Rh2, a coarser mesh of k-points may change the gradient by up to a quarter, or by 0.04 × 10²¹ V/m² where it is small.", "Where the asymmetry is near 1, Vzz's sign and axis say little."]}, "run_times": {"this_property": ["r²SCAN single point with electric field gradients (11 atoms, 960 k-points): 15 s on 16 vCPUs (Intel Xeon).", "r²SCAN single point with electric field gradients (11 atoms, 432 k-points): 17 s on 4 vCPUs (AMD EPYC).", "Together these used 5.1 vCPU-minutes."]}}